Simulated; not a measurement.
{"series": "Cs through sheets with one metal vacancy", "what_changes": "the sheet", "about": "These values are gathered from the members' own records, and the series may have further members that aren't given here. A pair of members is compared in the methods that have both. The methods disagree on it if two put it in opposite orders, each by more than any stated margin, and it's otherwise too close to tell if one is within that margin. Signs are counted likewise. A percentage is null where the mean size is within the margin. Agreement between methods doesn't show that they're right.", "quantities": [{"quantity": "the barrier for one neutral atom to pass through, from where it lands on the upper face (0 where it falls into the opening; a low one can hide a deep trap, as it leaves out the energy to get away), in eV", "methods_and_checks": ["Plane-wave PAW DFT in our DFT code, on a neutral, free-standing sheet. r²SCAN+rVV10 (in TaS₂ and NbS₂, rev-vdW-DF2) relaxed the minima and paths, which the learned potential PET-MAD-S 1.6 proposed, and the other functionals are single points at its structures. The barriers are unchecked, as we found no measured one for a metal's passage through a known opening. Against related measurements, mostly on supported sheets or bulk crystals, r²SCAN+rVV10 missed two of our marks. Taking a top under the free atom's energy plus 0.3 eV as passable, it gave 4 of 5 reported outcomes (3 of them inferred with DFT's help), but not the only one that was blocked, Au at bilayer silica. For K on graphene it gave a binding 46% (0.46 eV) stronger, and a height just over 7% lower, than those on graphite, against marks of 25% and 7%. It met our marks on 6 bond lengths in graphene's holes (1.2% off on average; 4 are EXAFS fits of N-doped carbon powders) and on adatoms' sites and magnetism (5 of 6 right, but not Co's site). The search can miss a lower path or minimum. A second one, with other random starts and twice the effort, moved 5 of 58 random cases' barriers by over 0.1 eV: one down by 0.4 eV (53%), and four up by 8 to 14%. Another learned potential led DFT to a barrier over 0.1 eV lower in 2 of 27 (by 4 to 5%), and to such a deeper minimum in 1 of 28 (by 7% of its binding). Cells about twice as large moved 10 barriers by 0.05 eV on average (1.5% of their mean, but 45% of the smallest), and their binding energies by up to 7%, though the cases that depend most on the k-mesh weren't among them. In 4 cases VASP, on the same structures, differed by up to 0.02 eV in the barrier (at most 8%) and up to 0.13 eV in the binding energy (29% of that one)."], "members": [{"member": "monolayer 1H-MoSe₂", "note": "In r²SCAN+rVV10 the cell's moment is 5 μB at the upper landing and 1 at the top, so the barrier assumes that the spin changes freely on the way.", "r²SCAN+rVV10": 4.8, "HSE06+rVV10": 4.28, "rev-vdW-DF2": 4.45, "RPBE": 5.07}, {"member": "monolayer 1H-MoS₂", "r²SCAN+rVV10": 5.74, "HSE06+rVV10": 5.02, "rev-vdW-DF2": 5.42, "RPBE": 6.06}, {"member": "monolayer 1H-MoTe₂", "note": "In r²SCAN+rVV10 the cell's moment is 5 μB at the upper landing and 1 at the top, so the barrier assumes that the spin changes freely on the way.", "r²SCAN+rVV10": 4.19, "HSE06+rVV10": 3.52, "rev-vdW-DF2": 4.01, "RPBE": 4.4}, {"member": "monolayer 1H-TaS₂", "rev-vdW-DF2": 4.74, "r²SCAN+rVV10": 5.14, "RPBE": 5.34}, {"member": "monolayer 1H-WSe₂", "r²SCAN+rVV10": 5.08, "HSE06+rVV10": 4.51, "rev-vdW-DF2": 4.82, "RPBE": 5.42}, {"member": "monolayer 1H-WS₂", "r²SCAN+rVV10": 6.23, "HSE06+rVV10": 5.57, "rev-vdW-DF2": 5.9, "RPBE": 6.58}, {"member": "monolayer 1T-PtSe₂", "r²SCAN+rVV10": 2.4, "HSE06+rVV10": 2.33, "rev-vdW-DF2": 2.15, "RPBE": 2.28}], "agreement": {"margin": 0.1, "all methods": {"on_each_member's_sign": {"agree": 7, "disagree": 0}, "on_each_pair's_order": {"agree": 20, "disagree": 0, "too_close_to_tell": 1}}, "rev-vdW-DF2 against r²SCAN+rVV10": {"on_each_member's_sign": {"agree": 7, "disagree": 0}, "on_each_pair's_order": {"agree": 20, "disagree": 0, "too_close_to_tell": 1}, "mean_difference": -0.299, "mean_absolute_difference_as_percent_of_the_mean_size": 6.2, "mean_absolute_difference_in_changes_between_members_as_percent_of_their_mean_size": 6.2}, "RPBE against r²SCAN+rVV10": {"on_each_member's_sign": {"agree": 7, "disagree": 0}, "on_each_pair's_order": {"agree": 20, "disagree": 0, "too_close_to_tell": 1}, "mean_difference": 0.224, "mean_absolute_difference_as_percent_of_the_mean_size": 5.4, "mean_absolute_difference_in_changes_between_members_as_percent_of_their_mean_size": 12.1}, "HSE06+rVV10 against r²SCAN+rVV10": {"on_each_member's_sign": {"agree": 6, "disagree": 0}, "on_each_pair's_order": {"agree": 15, "disagree": 0}, "mean_difference": -0.535, "mean_absolute_difference_as_percent_of_the_mean_size": 11.3, "mean_absolute_difference_in_changes_between_members_as_percent_of_their_mean_size": 15.7}}}, {"quantity": "the atom's binding energy in the deepest minimum that was found at the opening with the sheet's atoms in their places, from the free atom (positive where it binds), in eV", "methods_and_checks": ["Plane-wave PAW DFT in our DFT code, on a neutral, free-standing sheet. r²SCAN+rVV10 (in TaS₂ and NbS₂, rev-vdW-DF2) relaxed the minima and paths, which the learned potential PET-MAD-S 1.6 proposed, and the other functionals are single points at its structures. The barriers are unchecked, as we found no measured one for a metal's passage through a known opening. Against related measurements, mostly on supported sheets or bulk crystals, r²SCAN+rVV10 missed two of our marks. Taking a top under the free atom's energy plus 0.3 eV as passable, it gave 4 of 5 reported outcomes (3 of them inferred with DFT's help), but not the only one that was blocked, Au at bilayer silica. For K on graphene it gave a binding 46% (0.46 eV) stronger, and a height just over 7% lower, than those on graphite, against marks of 25% and 7%. It met our marks on 6 bond lengths in graphene's holes (1.2% off on average; 4 are EXAFS fits of N-doped carbon powders) and on adatoms' sites and magnetism (5 of 6 right, but not Co's site). The search can miss a lower path or minimum. A second one, with other random starts and twice the effort, moved 5 of 58 random cases' barriers by over 0.1 eV: one down by 0.4 eV (53%), and four up by 8 to 14%. Another learned potential led DFT to a barrier over 0.1 eV lower in 2 of 27 (by 4 to 5%), and to such a deeper minimum in 1 of 28 (by 7% of its binding). Cells about twice as large moved 10 barriers by 0.05 eV on average (1.5% of their mean, but 45% of the smallest), and their binding energies by up to 7%, though the cases that depend most on the k-mesh weren't among them. In 4 cases VASP, on the same structures, differed by up to 0.02 eV in the barrier (at most 8%) and up to 0.13 eV in the binding energy (29% of that one)."], "members": [{"member": "monolayer 1H-MoSe₂", "r²SCAN+rVV10": 3.24, "HSE06+rVV10": 3.32, "rev-vdW-DF2": 2.81, "RPBE": 2.39}, {"member": "monolayer 1H-MoS₂", "r²SCAN+rVV10": 3.78, "HSE06+rVV10": 3.91, "rev-vdW-DF2": 3.38, "RPBE": 2.96}, {"member": "monolayer 1H-MoTe₂", "r²SCAN+rVV10": 2.69, "HSE06+rVV10": 2.67, "rev-vdW-DF2": 2.34, "RPBE": 1.98}, {"member": "monolayer 1H-TaS₂", "rev-vdW-DF2": 3.6, "r²SCAN+rVV10": 3.97, "RPBE": 3.29}, {"member": "monolayer 1H-WSe₂", "r²SCAN+rVV10": 3.15, "HSE06+rVV10": 3.23, "rev-vdW-DF2": 2.74, "RPBE": 2.3}, {"member": "monolayer 1H-WS₂", "r²SCAN+rVV10": 3.59, "HSE06+rVV10": 3.67, "rev-vdW-DF2": 3.22, "RPBE": 2.78}, {"member": "monolayer 1T-PtSe₂", "r²SCAN+rVV10": 3.24, "HSE06+rVV10": 3.26, "rev-vdW-DF2": 2.82, "RPBE": 2.29}], "agreement": {"margin": 0.1, "all methods": {"on_each_member's_sign": {"agree": 7, "disagree": 0}, "on_each_pair's_order": {"agree": 18, "disagree": 0, "too_close_to_tell": 3}}, "rev-vdW-DF2 against r²SCAN+rVV10": {"on_each_member's_sign": {"agree": 7, "disagree": 0}, "on_each_pair's_order": {"agree": 18, "disagree": 0, "too_close_to_tell": 3}, "mean_difference": -0.393, "mean_absolute_difference_as_percent_of_the_mean_size": 11.6, "mean_absolute_difference_in_changes_between_members_as_percent_of_their_mean_size": 7.0}, "RPBE against r²SCAN+rVV10": {"on_each_member's_sign": {"agree": 7, "disagree": 0}, "on_each_pair's_order": {"agree": 18, "disagree": 0, "too_close_to_tell": 3}, "mean_difference": -0.81, "mean_absolute_difference_as_percent_of_the_mean_size": 24.0, "mean_absolute_difference_in_changes_between_members_as_percent_of_their_mean_size": 20.7}, "HSE06+rVV10 against r²SCAN+rVV10": {"on_each_member's_sign": {"agree": 6, "disagree": 0}, "on_each_pair's_order": {"agree": 12, "disagree": 0, "too_close_to_tell": 3}, "mean_difference": 0.0617, "mean_absolute_difference_as_percent_of_the_mean_size": 2.1, "mean_absolute_difference_in_changes_between_members_as_percent_of_their_mean_size": 13.7}}}]}